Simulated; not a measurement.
{"formula": "ScHf2Fe4Ge4", "space_group": "Immm", "property": "magnetic ground state among collinear orders", "method": {"name": "r²SCAN", "program": "dft", "known_error": "On metals of V to Ni other than oxides and halides in our tests, it told rightly whether a magnet has a net moment or is an antiferromagnet in 82 of 96, made strong magnets' net moments 14% too large on average, and gave moments to 13 of 22 that have no magnetic order. Its competing phases and elements may have used any of our builds. Put on one zero, their energies agreed within 0.13 meV per atom in nine of ten, but about one magnetic run in fifty ended in another state."}, "notes": ["The moments are spins alone, and a site's is that within a sphere whose radius is about 0.4 of its atom's shortest bond.", "The values with spin–orbit coupling rest on a further run, with no atom moved and the spins started along c. All the others leave it out.", "r²SCAN puts the magnetic metals Cr, Fe and Co too low in energy beside many of their compounds, so one that has been made can seem unstable, most of all where that element is among its competing phases.", "Plain r²SCAN's moments in the antiferromagnetic metals that we tested were about right where the measured ones are large, but 1 to 2 μB too high where those are about 2 μB or less. Plain r²SCAN also gives moments, small or large, to many metals that have no magnetic order."], "caution": "Some of these results are doubtful; see the notes after them.", "structure": {"cell": {"a": 3.961, "b": 6.626, "c": 12.981}, "sites": [["Sc", "2a", 0, 0, 0], ["Hf", "4j", 0.5, 0, 0.3728], ["Fe", "8l", 0, 0.3156, 0.3252], ["Ge", "4h", 0, 0.1956, 0.5], ["Ge", "4i", 0, 0, 0.221]], "relaxed_in": "r²SCAN", "starting_structure": "a calculated one from the Open Quantum Materials Database"}, "values": {"magnetic_order": "antiferromagnetic", "kind_of_order_is_decided_in_this_method": true, "net_moment_μB_per_formula_unit": 0.0, "site_moments_μB": {"Hf": [0.07, -0.07], "Fe": [2.37, -2.37]}, "with_spin_orbit": {"sizes_of_spin_moments_μB": {"Fe": 2.37}}, "without_it_on_the_same_k_points": {"sizes_of_spin_moments_μB": {"Fe": 2.37}}, "list_of_orders": [{"order": "the ground state's order (spins opposed in none of the Fe–Fe pairs at 2.64 Å, half at 2.82 Å, all at 3.86 Å, none at 4.63 Å and all at 4.68 Å)", "energy_meV_per_magnetic_atom": -7.9}, {"order": "spins opposed in none of the Fe–Fe pairs at 2.64 Å, half at 2.82 Å, all at 3.86 Å, all at 4.63 Å and all at 4.68 Å", "energy_meV_per_magnetic_atom": -1.2}, {"order": "parallel spins", "energy_meV_per_magnetic_atom": 0}, {"order": "spins opposed in none of the Fe–Fe pairs at 2.64 Å, half at 2.82 Å, none at 3.86 Å, all at 4.63 Å and none at 4.68 Å", "energy_meV_per_magnetic_atom": 9.9}, {"order": "spins opposed in all of the Fe–Fe pairs at 2.64 Å, none at 2.82 Å, none at 3.86 Å, all at 4.63 Å and all at 4.68 Å", "energy_meV_per_magnetic_atom": 26}]}, "ground_state": {"method": "r²SCAN", "program": "dft", "energy_above_hull_meV_per_atom": 33}, "notes_on_the_results": {"notes": ["By their coarse meshes of k-points, the list's energies can be several meV off.", "Spins are parallel out to 2.44 Å, and opposed in half of the Fe–Fe pairs at 2.91 Å and in all at 3.96 Å. The spins form (110) layers 1.2 to 2.1 Å apart, two up and two down.", "This is the lowest state found from 19 collinear starts. The list's distances and energies, per Fe, are from rougher runs with fewer k-points, on the structure relaxed from parallel spins. With the two compared states relaxed and with the full k-points, this state lies 45 meV per Fe below parallel spins. The list leaves out further states, from +15.6 up.", "In its magnetic order, a distortion shifts atoms by up to 0.02 Å, which is averaged out in the structure that is given."]}}